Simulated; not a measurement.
{"formula": "Ca2CoRh2Ir2B4", "space_group": "Fmmm", "property": "Mössbauer parameters", "of": {"nucleus": "193Ir"}, "method": {"name": "r²SCAN", "program": "dft", "known_error": "These runs use's own PAW data, which differ from the ground state's."}, "notes": ["Spin–orbit coupling is left out, which can move the gradients at and beside Ir. In our tests it moved some heavy elements' by next to nothing, and Bi's in Bi₂Se₃ by over half.", "The remaining notes are on the crystal's structure and ground state.", "r²SCAN puts the magnetic metals Cr, Fe and Co too low in energy beside many of their compounds, so one that has been made can seem unstable, most of all where that element is among its competing phases."], "structure": {"cell": {"a": 5.455, "b": 9.386, "c": 11.213}, "sites": [["Ca", "8i", 0, 0, 0.3618], ["Co", "4a", 0, 0, 0], ["Rh", "8e", 0.25, 0.25, 0], ["Ir", "8f", 0.25, 0.25, 0.25], ["B", "16m", 0, 0.15, 0.1307]], "relaxed_in": "r²SCAN", "starting_structure": "a calculated one from the Open Quantum Materials Database"}, "values": {"sites": {"Ir": {"isomer_shift_mm_per_s": 0.99, "quadrupole_splitting_mm_per_s": 5.04, "Vzz_1e21_V_per_m2": 31.8, "asymmetry": 0.41, "Vzz_axis": "along b"}}}, "ground_state": {"method": "r²SCAN", "program": "dft", "energy_above_hull_meV_per_atom": 45, "magnetic_order": "none"}, "notes_on_the_results": {"notes": ["The parameters are for atoms at rest. Velocities are for the γ ray of 73 keV. The splitting has the sign of eQVzz, for the ground level's tabulated quadrupole moment Q of +751 mb (Stone, IAEA, INDC(NDS)-0833, 2021).", "By Löwdin's projections in the DFT code, Ir's d orbitals hold 7.85 electrons, and dxy + dx²−y² − (dxz + dyz)/2 − dz² is −0.33, with z along the axis of Vzz. These counts move charge from anions to cations, so they compare only between sites with like neighbours, and to about 0.03 electron. A positive imbalance makes Vzz more positive, but uneven p orbitals, which aren't counted, often outweigh it.", "The isomer shift is against Ir metal, from the density at the nucleus by a straight line that is fitted to the measured shifts of 7 sites. So few sites make the known error itself unsure, and five of them are complex ions, which we calculated in salts of our own choice."]}, "run_times": {"this_property": ["r²SCAN single point with electric field gradients (11 atoms, 1,372 k-points): 70 s on 4 vCPUs (Intel Xeon).", "r²SCAN single point with electric field gradients on a coarser k-mesh as a check (11 atoms, 9×9×9 k-mesh): 49 s on 4 vCPUs (Intel Xeon).", "r²SCAN single point (11 atoms, 9×9×9 k-mesh): 14 s on 16 vCPUs (AMD EPYC).", "Together these used 12 vCPU-minutes."]}}